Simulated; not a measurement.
{"formula": "AuGaSe2", "space_group": "P4_2/m", "property": "phonon spectrum", "method": {"name": "harmonic phonons by finite displacements in r²SCAN+rVV10", "program": "The DFT code for the forces and phonopy 4.13 for the interpolation, with our own scripts for the force constants and sums", "known_error": "In our tests of r²SCAN on insulators without moments, the highest optical frequency at Γ, without any longitudinal shift, was typically 1.3% from the measured one (91 crystals) and the entropy at 298 K 1.2% (62), with nine in ten within about 6 and 4%, but one soft polar mode was 30% too low."}, "notes": ["The force constants are from frozen waves at 6 distinct wavevectors, on a superlattice that is at least 11 Å across.", "The LO–TO splitting is from Born charges and ε∞ found by perturbation theory with r²SCAN.", "The sums over the modes are given whether or not the crystal survives to each temperature, and leave out anharmonicity and thermal expansion.", "An instability between the calculated wavevectors could be missed, as could a weak one to a uniform strain.", "The Debye temperature is that of a Debye spectrum with the same mean frequency, and can lie far from the usual one, which rests on the sound waves.", "The dispersion's lines are in the reciprocal axes of the conventional cell, and run from Γ up to the wave that doubles the primitive cell. A point with * is interpolated, which is least sure for the lowest branches, and can make a real mode imaginary. At ζ = 0 the longitudinal modes have their shift for that direction.", "The values leave out spin–orbit coupling.", "The remaining notes are on the crystal's structure and ground state.", "The gap in r²SCAN+rVV10 is typically 20 to 30% too narrow, by our tests."], "caution": "The crystal's structure or ground state is in some doubt; see the notes after the results.", "values": {"has_imaginary_modes": false, "highest_frequency_cm-1": 285, "optical_frequencies_at_gamma_cm-1": [43, 43, 54, 67, 67, 72, 80, 80, 147, 164, 188, 194, 194, 200, 207, 215, 224, 224, 254, 254, 285], "frequencies_at_zone_boundary_cm-1": {"M": [16, 33, 34, 46, 46, 50, 50, 54, 56, 82, 82, 148, 155, 197, 197, 197, 206, 206, 215, 229, 230, 256, 256, 283], "Z": [17, 17, 34, 34, 52, 52, 68, 68, 82, 82, 101, 101, 182, 182, 195, 195, 203, 203, 224, 224, 252, 252, 270, 270], "X": [19, 21, 35, 42, 46, 57, 62, 65, 68, 81, 82, 146, 160, 192, 194, 197, 199, 201, 215, 228, 234, 246, 263, 282], "R": [26, 33, 42, 49, 49, 50, 57, 70, 77, 88, 92, 102, 178, 185, 193, 197, 199, 204, 227, 230, 252, 254, 261, 262], "A": [28, 28, 33, 33, 52, 52, 56, 56, 83, 83, 94, 94, 182, 182, 196, 196, 209, 209, 226, 226, 253, 253, 260, 260]}, "dispersion_cm-1": {"(ζ, 0, 0)": {"ζ = 0": [0, 0, 0, 43, 43, 54, 67, 67, 72, 81, 81, 147, 164, 188, 194, 194, 200, 207, 215, 224, 228, 254, 263, 285], "ζ = 1/8*": [6, 8, 12, 43, 44, 53, 67, 67, 74, 79, 81, 147, 164, 188, 194, 195, 200, 206, 215, 225, 229, 253, 263, 284], "ζ = 1/4*": [12, 15, 23, 42, 48, 50, 66, 68, 74, 77, 81, 147, 162, 190, 194, 196, 200, 204, 215, 226, 231, 250, 263, 284], "ζ = 3/8*": [17, 19, 32, 42, 47, 52, 65, 67, 68, 81, 81, 146, 160, 191, 194, 197, 200, 202, 215, 228, 233, 248, 263, 283], "ζ = 1/2": [19, 21, 35, 42, 46, 57, 62, 65, 68, 81, 82, 146, 160, 192, 194, 197, 199, 201, 215, 228, 234, 246, 263, 282]}, "(ζ, ζ, 0)": {"ζ = 0": [0, 0, 0, 43, 43, 54, 67, 67, 72, 81, 81, 147, 164, 188, 194, 194, 200, 207, 215, 224, 228, 254, 263, 285], "ζ = 1/8*": [7, 9, 19, 42, 45, 52, 64, 70, 75, 78, 80, 147, 163, 189, 195, 195, 200, 206, 215, 226, 228, 254, 261, 284], "ζ = 1/4*": [17, 18, 31, 41, 47, 49, 58, 72, 74, 76, 78, 148, 160, 192, 196, 196, 200, 205, 215, 228, 230, 254, 257, 284], "ζ = 3/8*": [22, 27, 34, 43, 46, 47, 51, 63, 64, 80, 81, 148, 156, 195, 197, 197, 203, 206, 215, 229, 231, 255, 256, 283], "ζ = 1/2": [16, 33, 34, 46, 46, 50, 50, 54, 56, 82, 82, 148, 155, 197, 197, 197, 206, 206, 215, 229, 230, 256, 256, 283]}, "(0, 0, ζ)": {"ζ = 0": [0, 0, 0, 43, 43, 54, 67, 67, 72, 81, 81, 147, 164, 188, 194, 194, 200, 207, 224, 224, 254, 254, 254, 285], "ζ = 1/8*": [7, 7, 20, 41, 41, 54, 67, 67, 73, 81, 81, 142, 168, 188, 194, 194, 200, 207, 224, 224, 254, 254, 255, 284], "ζ = 1/4*": [12, 12, 37, 38, 38, 54, 68, 68, 77, 81, 81, 131, 173, 187, 195, 195, 201, 206, 224, 224, 253, 253, 259, 281], "ζ = 3/8*": [16, 16, 35, 35, 48, 53, 68, 68, 82, 82, 87, 117, 178, 185, 195, 195, 202, 205, 224, 224, 252, 252, 264, 276], "ζ = 1/2": [17, 17, 34, 34, 52, 52, 68, 68, 82, 82, 101, 101, 182, 182, 195, 195, 203, 203, 224, 224, 252, 252, 270, 270]}}, "density_of_states": {"bin_width_cm-1": 20, "percent_of_modes": [2, 11, 14, 12, 6, 1, 2, 1, 4, 14, 8, 9, 10, 4, 2]}, "mean_frequency_cm-1": 140, "mean_frequency_by_element_cm-1": {"Au": 74, "Ga": 169, "Se": 158}, "debye_temperature_of_the_mean_frequency_K": 268, "widest_gap_cm-1": 7, "branch_groups": [{"branches": 12, "range_cm-1": [0, 148], "kinetic_energy_percent": {"Au": 43, "Se": 37, "Ga": 20}}, {"branches": 6, "range_cm-1": [155, 209], "kinetic_energy_percent": {"Se": 80, "Ga": 20}}, {"branches": 6, "range_cm-1": [215, 285], "kinetic_energy_percent": {"Se": 46, "Ga": 40, "Au": 14}}], "zero_point_energy_meV_per_atom": 26.0, "vibrational_free_energy_meV_per_atom": {"50 K": 24, "100 K": 17, "200 K": -11, "298 K": -49, "600 K": -210, "1000 K": -483}, "vibrational_entropy_J_per_K_mol_atoms": {"50 K": 9.1, "100 K": 18.8, "200 K": 32.8, "298 K": 42.0, "600 K": 59.0, "1000 K": 71.7}, "isochoric_heat_capacity_J_per_K_mol_atoms": {"50 K": 10.7, "100 K": 17.4, "200 K": 22.4, "298 K": 23.7, "600 K": 24.6, "1000 K": 24.8}, "isochoric_specific_heat_at_298_K_J_per_g_K": 0.223, "mean_on_site_force_constant_N_per_m": {"Au": 115, "Ga": 147, "Se": 143}, "rms_displacement_along_one_axis_at_298_K_Å": {"Au": 0.161, "Ga": 0.153, "Se": 0.154}, "rms_displacement_along_one_axis_at_0_K_Å": {"Au": 0.043, "Ga": 0.049, "Se": 0.048}, "rms_displacement_by_axis_at_298_K_Å": {"Au": {"c": 0.148, "perpendicular to c": 0.167}, "Ga": {"c": 0.118, "perpendicular to c": 0.168}, "Se": {"c": 0.142, "perpendicular to c": 0.159}}}, "structure": {"cell": {"a": 5.976, "c": 6.378}, "sites": [["Au", "2c", 0, 0.5, 0], ["Ga", "2e", 0, 0, 0.25], ["Se", "4j", 0.252, 0.1824, 0]], "relaxed_in": "r²SCAN+rVV10", "starting_structure": "a calculated one from the Open Quantum Materials Database"}, "ground_state": {"method": "r²SCAN+rVV10", "program": "dft", "energy_above_hull_meV_per_atom": 81, "magnetic_order": "none"}, "notes_on_the_results": {"notes": ["The optical frequencies at Γ are without the shift of the longitudinal modes, which takes none above the highest.", "The zone's boundary is listed only where a wave doubles the cell. The softest mode there has 61% of its kinetic energy on Au and 39% on Se, and moves the atoms mostly perpendicular to c. Au moves furthest.", "The remaining notes are on the crystal's structure and ground state.", "Learned potentials relaxed some other structures of this formula and put them higher, and DFT didn't calculate them, so one may still be lower."]}, "run_times": {"this_property": ["r²SCAN+rVV10 single point (8 atoms, 128 k-points): 13 s on 4 vCPUs (AMD EPYC).", "r²SCAN+rVV10 single point, 38 runs: from 9 s (8 atoms, 128 k-points) to 25 s (16 atoms, 64 k-points) on 16 vCPUs (AMD EPYC), summing to 11 min.", "r²SCAN DFPT permittivity and Born charges with their ground state (8 atoms, 96 k-points, further k-points of its own for the field's response): 18 s on 16 vCPUs (AMD EPYC).", "phonopy, phonon spectrum and thermal properties from given force constants (8 atoms): 2 s on 4 vCPUs (Intel Xeon).", "phonopy, phonon density of states from given force constants (8 atoms): 1 s on 4 vCPUs (AMD EPYC).", "phonopy, phonon dispersion from given force constants (8 atoms): 1 s on 4 vCPUs (AMD EPYC).", "Together these used 3.1 vCPU-hours."]}}